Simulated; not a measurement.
{"formula": "RuOCl2", "space_group": "Immm", "property": "lattice thermal conductivity", "of": {"temperature_K": 600}, "method": {"name": "the phonons' Boltzmann equation with three-phonon, four-phonon and isotope scattering but none by spins, and wave-like tunnelling between branches, on forces from r²SCAN+rVV10", "program": "The DFT code, phono3py 4.13 and FourPhonon 1.3, with our own scripts for the force constants", "known_error": "In our test of r²SCAN+rVV10 near 300 K on 14 crystals of layers or chains, and none of molecules, it was typically a factor of 1.4 from the measured value, and mostly too high. None of those was a metal or a magnet, or held hydrogen."}, "notes": ["The conductivity is a mean over directions, for the perfect lattice as it is at 0 K, whether or not that survives to this temperature.", "The force constants were fitted to the forces in 90 randomly displaced supercells, with Born charges found by perturbation theory with PBEsol+U, on the crystal as relaxed in that, with a U of 3.5 eV on Ru.", "Across weak bonds the value is the least sure: in three layered crystals, other random supercells moved it by 11 to 24%, and the ratio of the best direction to the worst by up to 37%.", "The strongest bonds set the cubic forces' share, which says little of a loosely held atom.", "The carriers' medians are weighted by the heat that each mode carries, and that of the free path needn't be the product of the other two. These medians follow whichever modes still carry the heat, so more scattering can raise them.", "The carriers' speed along a direction is only its part that way, and the figures that name no direction are of the mean.", "Branches are counted from the lowest at each wavevector.", "The phonons' mesh has 3,610 wavevectors, and a listed mode's share of the heat is that of all its equivalent wavevectors together. The modes nearest Γ also stand for the longer waves that the mesh misses, so their shares, and those of the lowest frequencies, depend on the mesh. The four-phonon rates are sampled at random, so the lifetime and share of a mode that is scattered mostly that way can be far off.", "Tunnelling between branches is in the conductivity, and is left out of the shares of the heat and of the medians.", "The grains' walls are taken to scatter every phonon. The values by axis within one grain include tunnelling.", "The crystal is taken as perfectly ordered, and any mixing of its elements on one kind of site, as in a solid solution, would usually lower the conductivity, and greatly if their masses differ widely.", "The heat capacity and the diffusivity too are the vibrations' alone.", "Wavevectors q are in the reciprocal axes of the conventional cell.", "The remaining notes are on the crystal's structure and ground state.", "Without a U, the gap in r²SCAN+rVV10 of a compound with moments on an open d shell can be several times too narrow.", "r²SCAN+rVV10 can choose the wrong magnetic order, or give one to a crystal that really has none."], "caution": "Some of these results are doubtful; see the notes after them.", "structure": {"cell": {"a": 3.533, "b": 3.662, "c": 11.233}, "sites": [["Ru", "2a", 0, 0, 0], ["O", "2d", 0.5, 0, 0.5], ["Cl", "4j", 0.5, 0, 0.1432]], "relaxed_in": "r²SCAN+rVV10", "starting_structure": "a calculated one from the Materials Project"}, "values": {"conductivity_W_per_m_K": 21, "conductivity_by_axis_W_per_m_K": {"a": 25, "b": 36, "c": 1.2}, "isotopically_pure_conductivity_W_per_m_K": 22, "conductivity_in_100_nm_grains_W_per_m_K": 14, "conductivity_by_axis_within_one_100_nm_grain_W_per_m_K": {"a": 16, "b": 26, "c": 0.71}, "frequency_below_which_heat_is_carried_in_100_nm_grains_cm-1": {"50%": 115, "90%": 369}, "percent_of_heat_by_the_lowest_three_branches_in_100_nm_grains": 63, "lattice_thermal_diffusivity_mm2_per_s": 9.6, "isochoric_heat_capacity_MJ_per_m3_K": 2.16, "heat_carriers": {"median_free_path_nm": 31, "median_speed_km_per_s": 3.8, "median_lifetime_ps": 6.9, "percent_of_heat_capacity_that_carries_half_the_heat": 5.5}, "heat_carriers_along_the_best_direction": {"median_speed_km_per_s": 4.5, "median_lifetime_ps": 4.1, "percent_of_heat_capacity_that_carries_half_the_heat": 3.2}, "heat_carriers_along_the_worst_direction": {"median_speed_km_per_s": 1.3, "median_lifetime_ps": 20, "percent_of_heat_capacity_that_carries_half_the_heat": 0.18}, "frequency_below_which_heat_is_carried_cm-1": {"50%": 97, "90%": 348}, "percent_of_heat_by_frequency_cm-1": {"0 to 50": 14, "50 to 100": 38, "100 to 150": 18, "150 to 200": 6, "200 to 250": 6, "250 to 300": 3, "300 to 350": 4, "350 to 400": 5, "over 400": 5}, "percent_of_heat_by_branch": {"1": 20, "2": 28, "3": 23, "4": 4, "5": 10, "6": 0, "7 to 12": 15}, "modes_that_carry_the_most_heat": [{"branch": 3, "at": "q = (1/19, 0, 0)", "equivalent_wavevectors": 2, "frequency_cm-1": 27, "speed_km_per_s": 5.5, "lifetime_ps": 170, "percent_of_heat": 1.7}, {"branch": 3, "at": "q = (1/19, 1/19, 1/5)", "equivalent_wavevectors": 8, "frequency_cm-1": 53, "speed_km_per_s": 8.8, "lifetime_ps": 16, "percent_of_heat": 1.3}, {"branch": 2, "at": "q = (0, 1/19, 0)", "equivalent_wavevectors": 2, "frequency_cm-1": 14, "speed_km_per_s": 2.9, "lifetime_ps": 500, "percent_of_heat": 1.3}, {"branch": 3, "at": "q = (1/19, 1/19, 2/5)", "equivalent_wavevectors": 8, "frequency_cm-1": 56, "speed_km_per_s": 8.2, "lifetime_ps": 14, "percent_of_heat": 0.9}, {"branch": 2, "at": "q = (1/19, 1/19, 0)", "equivalent_wavevectors": 4, "frequency_cm-1": 29, "speed_km_per_s": 4.5, "lifetime_ps": 73, "percent_of_heat": 0.8}, {"branch": 3, "at": "q = (1/19, 1/19, 0)", "equivalent_wavevectors": 4, "frequency_cm-1": 52, "speed_km_per_s": 9.1, "lifetime_ps": 16, "percent_of_heat": 0.7}, {"branch": 2, "at": "q = (1/19, 0, 0)", "equivalent_wavevectors": 2, "frequency_cm-1": 14, "speed_km_per_s": 2.8, "lifetime_ps": 290, "percent_of_heat": 0.7}, {"branch": 3, "at": "q = (2/19, 1/19, 1/5)", "equivalent_wavevectors": 8, "frequency_cm-1": 64, "speed_km_per_s": 5.9, "lifetime_ps": 23, "percent_of_heat": 0.7}], "heat_capacity_weighted_anharmonic_linewidth_percent_of_frequency": 1.5, "cubic_forces_at_classical_thermal_displacements_percent_of_harmonic": 20, "four_phonon_percent_of_heat_carrying_phonons_scattering": 17, "tunnelling_percent_of_conductivity": 1}, "ground_state": {"method": "r²SCAN+rVV10", "program": "dft", "energy_above_hull_meV_per_atom": 0, "magnetic_order": "antiferromagnetic"}, "notes_on_the_results": {"notes": ["These force constants put the top of the spectrum at 860 cm⁻¹, where frozen waves give 912, so the fit is doubtful.", "The forces are those of the antiferromagnetic state that was calculated, at 0 K. Its spins then have less symmetry than the crystal, so the fit averages the force constants over their domains, and misses the harmonic forces by 3.4%. Heat that the spins carry is left out, and so is their scattering of phonons. That scattering would lower the lattice's part, above all where the spins are disordered. In our test at 300 K, MnF₂, MnO and MnTe, and NiO and Fe₂O₃ with a U, came out at 0.7 to 1.4 times their measured conductivities, but Cr₂O₃ at 3.4 times.", "The conductivity would be 33% higher without four-phonon scattering, and 19% lower in the relaxation-time approximation.", "Our own correction for the longest sound waves, which phono3py's mesh samples poorly, gives 4% of the conductivity.", "By the fitted force constants, the lowest optical mode at Γ is 146 cm⁻¹, moving the atoms mostly along b, with 100% of its kinetic energy on Cl; and the lowest mode of the waves that double the cell, at the zone-boundary point q = (0, 0, 1), is 36 cm⁻¹, moving the atoms mostly along b, with 57% of its kinetic energy on Ru and 34% on Cl. Under 40 cm⁻¹ the fit can be off by tens of cm⁻¹, and can hide a weak instability. A mode can be low because its atoms are heavy, so these shares needn't show which atom is held most loosely.", "A separate calculation of its harmonic spectrum, by frozen waves, found no imaginary mode at its own wavevectors.", "The remaining notes are on the crystal's structure and ground state.", "The ground state leaves out spin–orbit coupling, which is strong on Ru, and can change or remove the moments, and with them the order and any gap."]}, "run_times": {"this_property": ["Drawing of randomly displaced supercells: 1 s on 4 vCPUs (AMD EPYC).", "r²SCAN+rVV10 single point, 94 runs (spin-polarised): from 8 s (24 atoms, 18 k-points) to 72 s (40 atoms, 42 k-points) on 16 vCPUs (AMD EPYC), summing to 52 min.", "PBEsol+U single point, 4 runs (8 atoms, spin-polarised): from 5 s (36 k-points, light settings) to 10 s (80 k-points) on 4 vCPUs (AMD EPYC), summing to 29 s.", "PBEsol+U search for the lowest filling of the orbitals, 2 runs (8 atoms, spin-polarised, light settings): 3 s (16 k-points) and 4 s (24 k-points) on 4 vCPUs (AMD EPYC).", "PBEsol+U relaxation, 2 runs (8 atoms, spin-polarised): 14 s (60 k-points, 5 steps) and 23 s (80 k-points, 9 steps) on 4 vCPUs (AMD EPYC).", "PBEsol+U relaxation (8 atoms, 288 k-points, spin-polarised, 5 steps): 12 s on 16 vCPUs (AMD EPYC).", "PBEsol+U single point with band energies, 3 runs (8 atoms, 288 k-points, spin-polarised): from 9 s (bands at 75 k-points) to 12 s (bands at 138 k-points) on 16 vCPUs (AMD EPYC), summing to 31 s.", "PBEsol+U single point with band energies (8 atoms, 288 k-points, bands at 30 k-points, spin-polarised): 21 s on 4 vCPUs (AMD EPYC).", "PBEsol+U DFPT permittivity and Born charges with their ground state (8 atoms, 144 k-points, further k-points of its own for the field's response, spin-polarised): 56 s on 16 vCPUs (AMD EPYC).", "phono3py and FourPhonon, phonon Boltzmann transport with three-phonon scattering and randomly sampled four-phonon processes, after a fit of force constants to given forces (4 atoms, 3,610 three-phonon q-points): 7.2 min on 16 vCPUs (AMD EPYC).", "Together these used 16 vCPU-hours."]}}